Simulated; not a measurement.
{"formula": "Li3Dy2ErSe6", "space_group": "C2/m", "property": "refractive index and optical absorption", "method": {"name": "r²SCAN by independent particles, moved to HSE06's gap, without excitons, local fields, phonons or spin–orbit coupling", "program": "our DFT code", "known_error": "We have no test with 4f electrons held in the core, and in our tests on 54 other crystals with direct gaps over 1.2 eV, it missed the refractive index measured below the gap by 3% on average."}, "notes": ["The 4f electrons of Dy and Er are held in the core, so every transition from or to them is missing, and the real crystal can absorb light below these onsets.", "The onsets share the error of HSE06's gap. In our tests on six semiconductors with 4f electrons in the core, HSE06's gap was narrower than the measured one, mostly an edge of absorption, by 0.35 eV on average and by up to 0.6.", "Coordinates of k are in the reciprocal axes of the conventional cell.", "The remaining notes are on the crystal's structure and ground state.", "Dy and Er are calculated as trivalent, with their 4f electrons held in the core, so those moments and levels are left out. Their PAW files are pslibrary's, regenerated with an added f projector that was set by agreement with VASP.", "The gap in r²SCAN is typically 20 to 30% too narrow, by our tests."], "caution": "Some of these results are doubtful; see the notes after them.", "values": {"refractive_index_at_long_wavelengths": 2.47, "electronic_permittivity": 6.09, "refractive_index_at_589_nm": 2.63, "refractive_index_at_589_nm_by_polarisation": {"perpendicular to the ab plane": 2.53, "along b": 2.68, "along a": 2.68}, "birefringence_at_long_wavelengths": 0.109, "birefringence_at_589_nm": 0.15, "abbe_number": null, "onset_of_direct_absorption_at_1_per_μm_eV": 3.54, "onset_above_band_gap_eV": 1.17, "onset_of_direct_absorption_at_10_per_μm_eV": 3.59, "direct_absorption_at_589_nm_per_μm": 0, "efficiency_of_an_ideal_solar_cell_0.5_μm_thick_by_direct_absorption_percent": 0.7}, "structure": {"cell": {"a": 7.001, "b": 12.125, "c": 6.891, "beta": 109.79}, "sites": [["Li", "2a", 0, 0, 0], ["Li", "4g", 0, 0.3342, 0], ["Dy", "4h", 0, 0.1668, 0.5], ["Er", "2d", 0, 0.5, 0.5], ["Se", "4i", 0.2523, 0, 0.7504], ["Se", "8j", 0.2492, 0.3344, 0.7508]], "relaxed_in": "r²SCAN", "starting_structure": "a calculated one from the Alexandria database"}, "ground_state": {"method": "r²SCAN", "program": "our DFT code", "energy_above_hull_meV_per_atom": 0, "magnetic_order_without_4f_moments": "none"}, "notes_on_the_results": {"notes": ["Every transition is moved up by 0.43 eV, which makes the least direct gap 2.97 eV, as in HSE06. The band gap in HSE06 is 2.37 eV, and without phonons nothing is absorbed between the two.", "The transition across r²SCAN's least direct gap, at a point near k = (0.01, 0.75, 0), is forbidden or nearly so: its Kane energy 2|p|²/m is under 0.01 eV. The first transition at that point whose mean Kane energy is 1 eV or more lies 0.68 eV higher.", "Direct absorption that is under 1 per μm, but can still matter in a thick piece, begins at the least direct gap of 2.97 eV.", "The polarisations' onsets lie close together: their spread, from where one reaches 1 per μm to where all do, is 0.02 eV.", "Up to 10 eV, the mean ε₂, smoothed by 0.1 eV, has peaks of 13 at 4.0 eV and 11 at 7.1 eV.", "The mean index rises by 0.1483 from 656 to 486 nm, for an Abbe number of 11.0, which doesn't count, since with phonons the crystal would absorb some of that light across its indirect gap.", "Sunlight (AM1.5G) offers 7.9 mA/cm² above the band gap of 2.37 eV, of which a film 500 nm thick on a mirror, with no reflection at its front, absorbs 0.4 by direct transitions. With only the radiative loss of a perfect absorber with that gap, a film's efficiency would be 0.7%. With so indirect a gap a real film also absorbs with a phonon's help, as silicon does, and could be far more efficient."]}, "run_times": {"this_property": ["Our DFT code, HSE06 single point with band energies (12 atoms, 36 k-points, bands at 3 k-points): 1.8 min on 16 vCPUs (Intel Xeon).", "Our DFT code, r²SCAN single point with independent-particle optics (12 atoms, 4×4×4 k-mesh, 136 bands, k·p interpolation between the k-points): 2.9 min on 4 vCPUs (Intel Xeon).", "Our DFT code, r²SCAN single point with independent-particle optics (12 atoms, 4×4×4 k-mesh, 1 k-point for the optics, 39 empty bands): 34 s on 4 vCPUs (Intel Xeon).", "Together these used 42 vCPU-minutes."]}}